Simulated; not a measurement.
{"formula": "RuIrGa2", "space_group": "P4/mmm", "property": "relaxed structure and formation energy", "method": {"name": "r²SCAN", "program": "our DFT code", "known_error": "On alloys and other crystals with few anions or none in our tests, it missed measured formation enthalpies by 0.05 eV per atom and volumes by 1.5% on average. Its competing phases and elements may have used any of our builds. Put on one zero, their energies agreed within 0.13 meV per atom in nine of ten, but about one magnetic run in fifty ended in another state."}, "notes": ["A learned potential took the relaxation's first steps, and DFT finished it. No distortion of lower symmetry was looked for, except any that an order of spins or orbitals brings, so the crystal may be unstable against one.", "The values with spin–orbit coupling rest on a further run, with no atom moved. All the others leave it out. In our tests on six compounds, our DFT code and VASP differed by 0.01 eV per atom on average in the coupling's effect on the formation energy.", "The hull is built from a list of measured and predicted phases of these elements, in the same method. Most of those were relaxed by a learned potential and then loosely by DFT, which in a few left the potential's cell as it was.", "In our tests the cohesive energies of 22 transition metals missed by 0.4 eV per atom on average, and a compound carries its elements' errors in proportion.", "The states at the Fermi level are averaged over about 0.1 eV.", "The formation energy is relative to hcp Ru, fcc Ir and α-Ga."], "values": {"formation_energy_eV_per_atom": -0.433, "energy_above_hull_meV_per_atom": 27, "cohesive_energy_eV_per_atom": 5.21, "band_gap_eV": 0.0, "states_at_fermi_level_per_eV_per_atom": 0.33, "unenhanced_sommerfeld_coefficient_mJ_per_K2_per_mol_of_atoms": 0.77, "density_g_per_cm3": 13.21, "volume_Å3_per_atom": 13.6, "magnetic_order": "none", "formation_energy_with_spin_orbit_eV_per_atom": -0.418, "band_gap_with_spin_orbit_eV": 0.0, "states_at_fermi_level_with_spin_orbit_per_eV_per_atom": 0.34, "dimensions_of_bonding": 3, "is_polar": false, "nearest_neighbours_Å": {"Ru–Ga": 2.58, "Ir–Ga": 2.63}, "neighbours": {"Ru": "8 Ga at 2.58 Å, 4 Ru at 3.00 Å and 2 Ir at 3.01 Å", "Ir": "8 Ga at 2.63 Å, 4 Ir at 3.00 Å and 2 Ru at 3.01 Å", "Ga": "4 Ru at 2.58 Å, 4 Ir at 2.63 Å and 5 Ga (1 at 2.92 and 4 at 3.00 Å)"}, "lowest_mixture_of_other_formulas": [{"formula": "RuIr2Ga3", "space_group": "Cmmm", "share_of_atoms": 0.75, "formation_energy_eV_per_atom": -0.464, "structure_is_from": "Alexandria"}, {"formula": "RuGa2", "space_group": "Fddd", "share_of_atoms": 0.188, "formation_energy_eV_per_atom": -0.439, "structure_is_from": "the Materials Project"}, {"formula": "Ru", "share_of_atoms": 0.062}], "energy_above_that_mixture_meV_per_atom": -3}, "structure": {"cell": {"a": 3.005, "c": 6.025}, "sites": [["Ru", "1a", 0, 0, 0], ["Ir", "1b", 0, 0, 0.5], ["Ga", "2h", 0.5, 0.5, 0.2422]], "relaxed_in": "r²SCAN", "before_relaxation": {"source": "a calculated one from the Open Quantum Materials Database", "space_group": "P4/mmm", "cell": {"a": 3.033, "c": 6.087}, "sites": [["Ru", "1a", 0, 0, 0], ["Ir", "1b", 0, 0, 0.5], ["Ga", "2h", 0.5, 0.5, 0.2427]]}}, "notes_on_the_results": {"notes": ["The crystal lies 27 meV per atom above another structure of this formula, one from the Materials Project in space group Fm-3m. That structure has a formation energy of −0.460 eV per atom and 13.6 Å³ per atom, and is listed with 4 atoms in its primitive cell. On its own mesh of k-points, that structure's gap is zero in r²SCAN.", "No lower state came from starting with parallel spins."]}, "run_times": {"relaxation_and_ground_state": ["The learned potential PET-MAD, first guess at the structure, which DFT may not use (4 atoms): 15 s on 4 vCPUs (AMD EPYC).", "Our DFT code, r²SCAN single point, 4 runs (4 atoms): from 7 s (192 k-points, spin-polarised) to 11 s (576 k-points, spin-polarised, light settings) on 4 vCPUs (Intel Xeon), summing to 33 s.", "Our DFT code, r²SCAN relaxation (4 atoms, 648 k-points, 4 steps): 9 s on 4 vCPUs (Intel Xeon).", "Our DFT code, r²SCAN relaxation (4 atoms, 3,872 k-points, 6 steps): 18 s on 16 vCPUs (AMD EPYC).", "Our DFT code, r²SCAN single point with band energies (4 atoms, 810 k-points, bands at 364 k-points): 17 s on 4 vCPUs (Intel Xeon).", "Our DFT code, r²SCAN single point with density of states (4 atoms, 2,744 k-points): 23 s on 4 vCPUs (Intel Xeon).", "Our DFT code, r²SCAN+SOC single point with density of states (4 atoms, 2,744 k-points): 38 s on 16 vCPUs (Intel Xeon).", "Together these used 21 vCPU-minutes."]}}